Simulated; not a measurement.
{"formula": "Nd2Fe2O3Se2", "space_group": "I4/mmm", "property": "lattice thermal conductivity", "of": {"temperature_K": 600}, "method": {"name": "the phonons' Boltzmann equation with three-phonon, four-phonon and isotope scattering but none by spins, and wave-like tunnelling between branches, on forces from r²SCAN", "program": "Our DFT code, phono3py 4.13 and FourPhonon 1.3, with our own scripts for the force constants", "known_error": "In our test of r²SCAN near 300 K on 7 crystals with such strongly damped phonons, it was typically a factor of 1.4 from the measured value, and mostly too low. None of those was a metal or a magnet, or held hydrogen."}, "notes": ["The crystal is taken as perfectly ordered, and any mixing of its elements on one kind of site, as in a solid solution, would usually lower the conductivity, and greatly if their masses differ widely.", "The conductivity is a mean over directions, for the perfect lattice as it is at 0 K, whether or not that survives to this temperature.", "The force constants were fitted to the forces in 22 randomly displaced supercells, with Born charges found by perturbation theory in our DFT code with PBEsol+U, on the crystal as relaxed in that, with a U of 3.5 eV on Fe.", "The strongest bonds set the cubic forces' share, which says little of a loosely held atom.", "The carriers' medians are weighted by the heat that each mode carries, and that of the free path needn't be the product of the other two. These medians follow whichever modes still carry the heat, so more scattering can raise them.", "The carriers' speed along a direction is only its part that way, and the figures that name no direction are of the mean.", "Branches are counted from the lowest at each wavevector.", "The phonons' mesh has 1,014 wavevectors, and a listed mode's share of the heat is that of all its equivalent wavevectors together. The modes nearest Γ also stand for the longer waves that the mesh misses, so their shares, and those of the lowest frequencies, depend on the mesh. The four-phonon rates are sampled at random, so the lifetime and share of a mode that is scattered mostly that way can be far off.", "Tunnelling between branches is in the conductivity, and is left out of the shares of the heat and of the medians.", "The 4f levels of Nd, which scatter phonons and hold heat in a real crystal, are left out.", "The heat capacity and the diffusivity too are the vibrations' alone.", "Wavevectors q are in the reciprocal axes of the conventional cell.", "Our tests of these vibrations against measurement had no crystal with a partly filled 4f shell in the core.", "The remaining notes are on the crystal's structure and ground state.", "Nd is calculated as trivalent, with its 4f electrons held in the core, so their moment and levels are left out. Its PAW file is pslibrary's, regenerated with an added f projector that was set by agreement with VASP.", "r²SCAN can choose the wrong magnetic order, or give one to a crystal that really has none.", "r²SCAN puts the magnetic metals Cr, Fe and Co too low in energy beside many of their compounds, so this crystal's energy above the hull may be too high."], "caution": "Some of these results are doubtful; see the notes after them.", "values": {"conductivity_W_per_m_K": 2.0, "conductivity_by_axis_W_per_m_K": {"a": 2.6, "b": 2.6, "c": 0.66}, "isotopically_pure_conductivity_W_per_m_K": 2.0, "conductivity_in_100_nm_grains_W_per_m_K": 1.8, "conductivity_by_axis_within_one_100_nm_grain_W_per_m_K": {"a": 2.5, "b": 2.5, "c": 0.57}, "frequency_below_which_heat_is_carried_in_100_nm_grains_cm-1": {"50%": 92, "90%": 411}, "percent_of_heat_by_the_lowest_three_branches_in_100_nm_grains": 43, "lattice_thermal_diffusivity_mm2_per_s": 0.83, "isochoric_heat_capacity_MJ_per_m3_K": 2.38, "heat_carriers": {"median_free_path_nm": 2.9, "median_speed_km_per_s": 2.4, "median_lifetime_ps": 1.7, "percent_of_heat_capacity_that_carries_half_the_heat": 6.5}, "heat_carriers_along_the_best_direction": {"median_speed_km_per_s": 2.0, "median_lifetime_ps": 1.5, "percent_of_heat_capacity_that_carries_half_the_heat": 4.6}, "heat_carriers_along_the_worst_direction": {"median_speed_km_per_s": 1.4, "median_lifetime_ps": 4.5, "percent_of_heat_capacity_that_carries_half_the_heat": 0.21}, "frequency_below_which_heat_is_carried_cm-1": {"50%": 87, "90%": 406}, "percent_of_heat_by_frequency_cm-1": {"0 to 50": 24, "50 to 100": 32, "100 to 150": 11, "150 to 200": 4, "200 to 250": 3, "250 to 300": 1, "300 to 350": 2, "350 to 400": 11, "400 to 450": 8, "over 450": 4}, "percent_of_heat_by_branch": {"1": 13, "2": 16, "3": 18, "4": 4, "5": 4, "6": 3, "7 to 27": 42}, "modes_that_carry_the_most_heat": [{"branch": 3, "at": "q = (1/13, 0, 0)", "equivalent_wavevectors": 4, "frequency_cm-1": 34, "speed_km_per_s": 5.1, "lifetime_ps": 11, "percent_of_heat": 3.4}, {"branch": 2, "at": "q = (1/13, 0, 0)", "equivalent_wavevectors": 4, "frequency_cm-1": 19, "speed_km_per_s": 3.0, "lifetime_ps": 23, "percent_of_heat": 2.5}, {"branch": 3, "at": "q = (1/13, 0, 1/3)", "equivalent_wavevectors": 8, "frequency_cm-1": 40, "speed_km_per_s": 4.5, "lifetime_ps": 4.1, "percent_of_heat": 1.6}, {"branch": 3, "at": "q = (0, 0, 1/3)", "equivalent_wavevectors": 2, "frequency_cm-1": 21, "speed_km_per_s": 3.5, "lifetime_ps": 24, "percent_of_heat": 1.6}, {"branch": 1, "at": "q = (1/13, 0, 1/3)", "equivalent_wavevectors": 8, "frequency_cm-1": 20, "speed_km_per_s": 2.2, "lifetime_ps": 14, "percent_of_heat": 1.3}, {"branch": 2, "at": "q = (1/13, 0, 1/3)", "equivalent_wavevectors": 8, "frequency_cm-1": 24, "speed_km_per_s": 2.8, "lifetime_ps": 8.2, "percent_of_heat": 1.3}, {"branch": 3, "at": "q = (1/13, 1/13, 1/3)", "equivalent_wavevectors": 8, "frequency_cm-1": 52, "speed_km_per_s": 4.3, "lifetime_ps": 3.7, "percent_of_heat": 1.2}, {"branch": 3, "at": "q = (1/13, 1/13, 0)", "equivalent_wavevectors": 4, "frequency_cm-1": 48, "speed_km_per_s": 4.8, "lifetime_ps": 4.9, "percent_of_heat": 1.1}], "heat_capacity_weighted_anharmonic_linewidth_percent_of_frequency": 6.6, "that_linewidth_without_four_phonon_scattering_percent": 3.5, "cubic_forces_at_classical_thermal_displacements_percent_of_harmonic": 26, "four_phonon_percent_of_heat_carrying_phonons_scattering": 24, "tunnelling_percent_of_conductivity": 12}, "structure": {"cell": {"a": 4.021, "c": 18.731}, "sites": [["Nd", "4e", 0, 0, 0.1863], ["Fe", "4c", 0, 0.5, 0], ["O", "2a", 0, 0, 0], ["O", "4d", 0, 0.5, 0.25], ["Se", "4e", 0, 0, 0.403]], "relaxed_in": "r²SCAN", "starting_structure": "a calculated one from the Materials Project"}, "ground_state": {"method": "r²SCAN", "program": "our DFT code", "energy_above_hull_meV_per_atom": 47, "magnetic_order_without_4f_moments": "antiferromagnetic"}, "notes_on_the_results": {"notes": ["The forces are those of the antiferromagnetic state that was calculated, at 0 K. Its spins then have less symmetry than the crystal, so the fit averages the force constants over their domains, and misses the harmonic forces by 5.6%. Heat that the spins carry is left out, and so is their scattering of phonons. That scattering would lower the lattice's part, above all where the spins are disordered. In our test at 300 K, MnF₂, MnO and MnTe, and NiO and Fe₂O₃ with a U, came out at 0.7 to 1.4 times their measured conductivities, but Cr₂O₃ at 3.4 times.", "The conductivity would be 41% higher without four-phonon scattering, and 1% lower in the relaxation-time approximation.", "Our own correction for the longest sound waves, which phono3py's mesh samples poorly, gives 6% of the conductivity.", "The grains' walls are taken to scatter every phonon. The conductivity in grains includes 0.24 W/(m K) of tunnelling, which was calculated again with the walls' scattering added to the modes' widths. The values by axis within one grain include tunnelling.", "Tunnelling isn't calculated again for the mean values without four-phonon scattering and with one isotope of each element, but is held at 0.24 W/(m K).", "By the fitted force constants, the lowest optical mode at Γ is 63 cm⁻¹, moving the atoms mostly perpendicular to c, with 42% of its kinetic energy on Nd, 35% on Fe and 16% on Se; and the lowest mode of the waves that double the cell, at the zone-boundary point q = (0, 0, 1), is 38 cm⁻¹, moving the atoms mostly perpendicular to c, with 85% of its kinetic energy on Nd. Under 40 cm⁻¹ the fit can be off by tens of cm⁻¹, and can hide a weak instability. A mode can be low because its atoms are heavy, so these shares needn't show which atom is held most loosely.", "At 600 K its phonons are strongly damped. Heat then also shifts their frequencies, which is left out, and can change the value by a third or more.", "A separate calculation of its harmonic spectrum, by frozen waves, found no imaginary mode at its own wavevectors.", "The remaining notes are on the crystal's structure and ground state.", "Without a U, the gap in r²SCAN of a compound with moments on an open d shell can be several times too narrow."]}, "run_times": {"this_property": ["Drawing of randomly displaced supercells: 2 s on 4 vCPUs (AMD EPYC).", "Our DFT code, r²SCAN single point, 26 runs (spin-polarised): from 78 s (108 atoms, 4 k-points) to 11 min (180 atoms, 2×2×2 k-mesh) on 16 vCPUs (AMD EPYC), summing to 1.7 h.", "Our DFT code, PBEsol+U single point, 2 runs (36 atoms, 18 k-points, spin-polarised): 65 to 68 s each on 4 vCPUs (Intel Xeon).", "Our DFT code, PBEsol+U single point (36 atoms, 75 k-points, spin-polarised): 70 s on 16 vCPUs (AMD EPYC).", "Our DFT code, PBEsol+U search for the lowest filling of the orbitals (36 atoms, 9 k-points, spin-polarised, light settings): 49 s on 16 vCPUs (AMD EPYC).", "Our DFT code, PBEsol+U relaxation (36 atoms, 18 k-points, spin-polarised, 8 steps): 2.6 min on 16 vCPUs (AMD EPYC).", "Our DFT code, PBEsol+U single point with band energies, 3 runs (36 atoms, 75 k-points, spin-polarised): from 70 s (bands at 20 k-points) to 1.7 min (bands at 60 k-points) on 16 vCPUs (AMD EPYC), summing to 4.0 min.", "Our DFT code, PBEsol+U DFPT permittivity and Born charges with their ground state (36 atoms, 32 k-points, 128-point k-mesh for the field's response in a reduced basis, spin-polarised): 13 min on 32 vCPUs (AMD EPYC).", "phono3py and FourPhonon, phonon Boltzmann transport with three-phonon scattering and randomly sampled four-phonon processes, after a fit of force constants to given forces (9 atoms, 1,014 three-phonon q-points): 7.5 min on 16 vCPUs (AMD EPYC).", "Together these used 38 vCPU-hours."]}}